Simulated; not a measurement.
{"formula": "Cu2Al2Te3S", "space_group": "C2", "property": "point defect", "of": {"defect": "N on Te's site", "site": ["Te", "4c", 0.2496, 0.7212, 0.7611]}, "method": {"name": "r²SCAN+rVV10 supercell at one k-point, searched from several starting structures in PBEsol, corrected for its size, and set against HSE06's band edges", "program": "VASP 6.6.1, with our DFT code for the band edges and the permittivity, and pydefect 0.10.1 for the correction", "known_error": "Twenty-four acceptors' levels were 0.26 eV from measured ones on average, and mostly too deep; formation energies were 0.5 eV off for Schottky and Frenkel pairs, nearly all in halides, and a like calculation of neutral oxygen vacancies was 0.8 eV off."}, "notes": ["N₂ is taken as no richer than at 1000 K and 1 bar, and all else is at 0 K.", "Only the nearest neighbours are listed, so longer bonds may be left out.", "The remaining notes are on the crystal's structure and ground state.", "r²SCAN+rVV10 puts Cu's and Ag's filled d levels too high, so such a compound's gap is typically 0.6 to 1.1 eV too narrow, and can close."], "caution": "Some of these results are doubtful; see the notes after them.", "structure": {"cell": {"a": 12.879, "b": 5.823, "c": 5.836, "beta": 116.21}, "sites": [["Cu", "4c", 0.1137, 0, 0.8369], ["Al", "4c", 0.1178, 0.4522, 0.387], ["Te", "2a", 0, 0.7277, 0], ["Te", "4c", 0.2496, 0.7212, 0.7611], ["S", "2b", 0, 0.229, 0.5]], "relaxed_in": "r²SCAN+rVV10", "starting_structure": "a calculated one from the Open Quantum Materials Database"}, "values": {"host_band_gap_eV": 2.06, "stable_charges": [0, -1], "transition_levels": [{"charges": "0/-1", "above_valence_band_eV": 0.06, "below_conduction_band_eV": 2.0, "kind": "shallow acceptor"}], "formation_energy_with_fermi_level_at_valence_band_top_eV": {"0": 3.21, "-1": 3.27}, "formation_energy_with_fermi_level_in_mid_gap_eV": 2.24, "growth_for_these_energies": {"favours_the_defect": "most", "chemical_potentials_from_elements_at_0_K_eV": {"N": -2.15, "Te": -0.19}, "in_equilibrium_with": ["the phases into which the crystal would decompose, in its place", "elemental Cu", "solid Cu₇Te₄ from OQMD", "solid CuAlTe₂ from the Materials Project", "solid AlN from the Materials Project"]}}, "ground_state": {"method": "r²SCAN+rVV10", "program": "our DFT code", "energy_above_hull_meV_per_atom": 33, "magnetic_order": "none"}, "notes_on_the_results": {"notes": ["Charges from +1 to −1 were calculated, in a supercell of 48 atoms whose images lie 10.9 Å apart. There, at one mean-value k-point, away from Γ, VASP relaxed nine defect structures with PBEsol, and then, with r²SCAN+rVV10, the best at each charge that the defect held. A relaxation stops, often at its first step in the second functional, once it is predicted to gain under 4 meV more in the first or 8 meV in the second, and that gain is counted. One that runs out of steps may have up to 50 meV left. The size correction (after Kumagai and Oba) uses a static permittivity of 9.6 to 10.1 by axis. Of two sites it is on the one that is lowest at a charge of −1, by 0.10 eV in PBEsol. Its other charges were started only there, and on another site its levels may differ.", "Aligned by the mean electrostatic potential, HSE06's valence-band top lies 0.55 eV below r²SCAN+rVV10's, and its conduction-band bottom 0.09 eV above r²SCAN+rVV10's, whose gap is 1.43 eV with the supercell's settings. These values leave out spin–orbit coupling, which narrows the ground state's gap by 0.07 eV. Unless it is said below, a deep level stays put while those edges move, so its depth changes by that edge's shift.", "The level (0/−1) is shallow: no deeper state of its hole was found by a search that began in PBEsol, and a hydrogen-like model with a calculated band mass of 0.42 free-electron masses binds it by roughly 0.059 eV.", "At a charge of −1, it has 2 Al at 1.84 Å and 2 Cu at 2.00 Å, where Te had 2 Cu at 2.57 Å and 2 Al at 2.61 Å, and lies 0.3 Å off the site, and 2 Cu atoms have moved 0.8 Å towards the defect's site.", "These energies put the crystal 33 meV per atom above its competing phases of other formulas, so it is taken as level with them, which narrows the chemical potentials' range or fixes them."]}, "run_times": {"this_property": ["Our DFT code, r²SCAN single point, 2 runs (8 atoms): 8 s (48 k-points) and 55 s (200 k-points) on 4 vCPUs.", "Our DFT code, r²SCAN single point with band energies, 3 runs (8 atoms): from 7 s (48 k-points, bands at 20 k-points) to 31 s (48 k-points, bands at 106 k-points) on 4 vCPUs, summing to 51 s.", "Our DFT code, HSE06 single point with band energies (8 atoms, 75 k-points, bands at 3 k-points): 91 s on 16 vCPUs (AMD EPYC).", "Our DFT code, r²SCAN DFPT Γ-point phonons, permittivity and Born charges with their ground state (8 atoms, 128 k-points, further k-points of its own for the field's response): 1.9 min on 16 vCPUs (AMD EPYC).", "pydefect, finite-size charge corrections, 8 runs: 2 to 3 s each on 4 vCPUs (AMD EPYC), summing to 17 s.", "Its runs, timed or not, include those on the perfect crystal, and any on an element, but not those behind its hull of competing phases."]}}